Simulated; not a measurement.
{"formula": "RbSnF5", "space_group": "C2/c", "property": "refractive index and optical absorption", "method": {"name": "r²SCAN by independent particles, moved to HSE06's gap, without excitons, local fields, phonons or spin–orbit coupling", "program": "dft", "known_error": "In our tests on 54 crystals with direct gaps over 1.2 eV, it missed the refractive index measured below the gap by 3% on average, while Abbe numbers were about a quarter too high, and absorption near the edge was often only half the measured."}, "notes": ["The onsets rest on HSE06's gap, which is too narrow in such halides, and leave out excitons, which lower a real edge and so take back part of that error. In our tests on five, that gap lay from 1.5 eV under the measured edge of absorption to 0.3 above it.", "The remaining notes are on the crystal's structure and ground state.", "The gap of a halide in r²SCAN is typically 25 to 35% too narrow, by our tests."], "values": {"refractive_index_at_long_wavelengths": 1.36, "electronic_permittivity": 1.84, "refractive_index_at_589_nm": 1.36, "refractive_index_at_589_nm_by_polarisation": {"along c": 1.35, "along b": 1.37, "perpendicular to the bc plane": 1.37}, "birefringence_at_long_wavelengths": 0.013, "birefringence_at_589_nm": 0.014, "abbe_number": 85, "onset_of_direct_absorption_at_1_per_μm_eV": 7.74, "onset_above_band_gap_eV": 0.5, "onset_of_direct_absorption_at_10_per_μm_eV": 8.17, "direct_absorption_at_589_nm_per_μm": 0, "efficiency_of_an_ideal_solar_cell_0.5_μm_thick_by_direct_absorption_percent": 0.0}, "structure": {"cell": {"a": 10.136, "b": 7.696, "c": 8.196, "beta": 113.09}, "sites": [["Rb", "4e", 0, 0.474, 0.25], ["Sn", "4a", 0, 0, 0], ["F", "4e", 0, 0.0405, 0.25], ["F", "8f", 0.0099, 0.2515, 0.9775], ["F", "8f", 0.2065, 0.0131, 0.6017]], "relaxed_in": "r²SCAN", "starting_structure": "a calculated one from the Alexandria database"}, "ground_state": {"method": "r²SCAN", "program": "dft", "energy_above_hull_meV_per_atom": 18, "magnetic_order": "none"}, "notes_on_the_results": {"notes": ["Every transition is moved up by 1.43 eV, which makes the least direct gap 7.24 eV, as in HSE06. That is also its band gap.", "The transition across r²SCAN's least direct gap, at Γ, is forbidden or nearly so: its Kane energy 2|p|²/m is under 0.01 eV. The first transition at that point whose mean Kane energy is 1 eV or more lies 0.74 eV higher.", "Direct absorption that is under 1 per μm, but can still matter in a thick piece, begins at the least direct gap of 7.24 eV.", "Some polarisation reaches 1 per μm at 7.70 eV, and at 7.88 eV all of them do, a spread of 0.19 eV. The first polarisation lies along b and the last at 53° from c, 90° apart.", "Up to 14 eV, the mean ε₂, smoothed by 0.1 eV, has peaks of 0.74 at 8.5 eV, 0.96 at 9.5 eV, 0.87 at 11.1 eV and 0.91 at 11.8 eV.", "The remaining notes are on the crystal's structure and ground state.", "The crystal lies 18 meV per atom above another structure of this formula, one built by analogy with a form of RbIrF₅, in space group C2/c too but 16% smaller in volume."]}, "run_times": {"this_property": ["HSE06 single point with band energies (14 atoms, 18 k-points, bands at 4 k-points): 8 s on 16 vCPUs (AMD EPYC).", "r²SCAN single point with independent-particle optics (14 atoms, 60 k-points, 30-point k-mesh for the optics, 119 bands, k·p interpolation between the k-points): 66 s on 4 vCPUs (AMD EPYC).", "r²SCAN single point with independent-particle optics (14 atoms, 60 k-points, 1 k-point for the optics, 37 empty bands): 13 s on 4 vCPUs (AMD EPYC).", "Together these used 7.4 vCPU-minutes."]}}